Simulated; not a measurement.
{"formula": "CaCu3Pt4O12", "space_group": "Im-3", "property": "relaxed structure and formation energy", "method": {"name": "r²SCAN", "program": "our DFT code", "known_error": "On oxides and halides in our tests, it missed measured formation enthalpies by 0.07 eV per atom and volumes by 1% on average. Its competing phases and elements may have used any of our builds. Put on one zero, their energies agreed within 0.13 meV per atom in nine of ten, but about one magnetic run in fifty ended in another state."}, "notes": ["The values with spin–orbit coupling rest on a further run, with no atom moved and the spins started along c. All the others leave it out. In our tests on six compounds, our DFT code and VASP differed by 0.01 eV per atom on average in the coupling's effect on the formation energy.", "The hull is built from a list of measured and predicted phases of these elements, in the same method. Most of those were relaxed by a learned potential and then loosely by DFT, which in a few left the potential's cell as it was.", "In our tests the cohesive energies of 22 transition metals missed by 0.4 eV per atom on average, and a compound carries its elements' errors in proportion.", "The measured crystal that matches it was made under high pressure, and may be only metastable at normal pressure.", "The formation energy is relative to fcc Ca, fcc Cu, fcc Pt and O₂ molecules.", "Our list of phases has no other structure of this formula, so none was compared.", "r²SCAN binds monovalent Cu in oxides too weakly against divalent Cu and the metal, by about 0.1 eV for each Cu atom in our test against measurement. So it makes Cu₂O unstable against CuO and Cu, though the real one is stable.", "A non-collinear magnetic order, of which none was calculated, may be lower.", "Its gap is called direct or indirect in the zone of the magnetic cell, which is twice as large as the crystal's primitive cell and folds its bands.", "r²SCAN can choose the wrong magnetic order, or give one to a crystal that really has none."], "caution": "Some of these results are doubtful; see the notes after them.", "values": {"formation_energy_eV_per_atom": -0.931, "energy_above_hull_meV_per_atom": 38, "cohesive_energy_eV_per_atom": 4.46, "band_gap_eV": 0.69, "gap_is_direct": false, "least_direct_gap_eV": 0.74, "density_g_per_cm3": 9.46, "volume_Å3_per_atom": 10.56, "magnetic_order": "antiferromagnetic", "kind_of_order_is_decided_in_this_method": true, "net_moment_μB_per_formula_unit": 0.0, "formation_energy_with_spin_orbit_eV_per_atom": -0.949, "band_gap_with_spin_orbit_eV": 0.71, "dimensions_of_bonding": 3, "is_polar": false, "nearest_neighbours_Å": {"Cu–O": 1.93, "Pt–O": 2.02, "Ca–O": 2.62}, "neighbours": {"Ca": "12 O at 2.62 Å [CaO₁₂ icosahedron]", "Cu": "4 O at 1.93 Å [CuO₄ square, angles 82 to 98°]", "Pt": "6 O at 2.02 Å [PtO₆ octahedron]", "O": "1 Cu at 1.93 Å, 2 Pt at 2.02 Å and 1 Ca at 2.62 Å"}, "shortest_distances_of_other_pairs_Å": {"Ca–Pt": 3.25, "Cu–Pt": 3.25, "Ca–Cu": 3.75, "Cu–Cu": 3.75, "Pt–Pt": 3.75}, "lowest_mixture_of_other_formulas": [{"formula": "CaCuPt2O6", "space_group": "Cmmm", "share_of_atoms": 0.5, "formation_energy_eV_per_atom": -1.255, "structure_is_from": "our own calculations"}, {"formula": "PtO2", "space_group": "Pnnm", "share_of_atoms": 0.3, "formation_energy_eV_per_atom": -0.625, "structure_is_from": "the Materials Project"}, {"formula": "CuO", "space_group": "C2/c", "share_of_atoms": 0.2, "formation_energy_eV_per_atom": -0.771, "structure_is_from": "the Materials Project"}], "energy_above_that_mixture_meV_per_atom": 38}, "measured": ["Measured at an unlisted temperature: a = 7.489 Å (Yamada et al., Inorganic Chemistry, 2010; COD 4316109). That crystal was made under high pressure. The relaxed volume is 0.6% larger. In the measured cell, the relaxed fractional coordinates put every atom within 0.04 Å of its measured place.", "The measured magnetic order is antiferromagnetic, at low temperature (quoted by Cheng et al., Physical Review B, 2011).", "The measured Néel temperature is 40 K (quoted by Cheng et al., Physical Review B, 2011).", "A real order can be non-collinear, or repeat over a longer distance than any of the few arrangements that are calculated.", "Measured: volume 10.50 Å³/atom (diffraction)."], "structure": {"cell": {"a": 7.503}, "sites": [["Ca", "2a", 0, 0, 0], ["Cu", "6b", 0, 0.5, 0.5], ["Pt", "8c", 0.25, 0.25, 0.25], ["O", "24g", 0, 0.1687, 0.3062]], "relaxed_in": "r²SCAN", "before_relaxation": {"source": "a measured one from the Crystallography Open Database", "space_group": "Im-3", "cell": {"a": 7.489}, "sites": [["Ca", "2a", 0, 0, 0], ["Cu", "6b", 0, 0.5, 0.5], ["Pt", "8c", 0.25, 0.25, 0.25], ["O", "24g", 0, 0.1736, 0.304]]}}, "notes_on_the_results": {"notes": ["A learned potential took the relaxation's first steps, and DFT finished it. Its relaxation looked for no distortion of lower symmetry, except any that an order of spins or orbitals brings. A separate calculation of its harmonic phonons, in the same method, gave an imaginary mode. That may mean that the crystal would distort at 0 K, but in a metal or a magnet it can also be only an error of that calculation. These values are for the structure as given.", "Through its 12 O, Ca shares faces with 8 Pt, and edges with 6 Cu. Through its 4 O, Cu shares edges with 2 Ca, and corners with 8 Pt. Through its 6 O, Pt shares faces with 2 Ca, and corners with 6 Cu and 6 Pt (Pt–O–Pt 137°).", "The relaxed crystal is itself among the listed phases, one from the Materials Project, and the Materials Project or the COD lists a sample in its space group.", "Without a U, the gap in r²SCAN of a compound with moments on an open d shell can be several times too narrow."]}, "run_times": {"relaxation_and_ground_state": ["Our DFT code, r²SCAN single point, 6 runs (20 atoms): from 6 s (5×5×5 k-mesh, light settings) to 15 s (6×6×6 k-mesh, spin-polarised) on 4 vCPUs (AMD EPYC), summing to 59 s.", "Our DFT code, r²SCAN single point, 5 runs (spin-polarised): from 8 s (20 atoms, 5×5×5 k-mesh, light settings) to 50 s (40 atoms, 108 k-points) on 16 vCPUs (AMD EPYC), summing to 2.0 min.", "Our DFT code, r²SCAN relaxation (20 atoms, 5×5×5 k-mesh, spin-polarised, 5 steps): 11 s on 16 vCPUs (AMD EPYC).", "Our DFT code, r²SCAN single point with band energies, 3 runs (40 atoms, spin-polarised): from 36 s (32 k-points, bands at 10 k-points) to 2.4 min (108 k-points, bands at 102 k-points) on 16 vCPUs (AMD EPYC), summing to 4.3 min.", "Our DFT code, r²SCAN+SOC single point with band energies (40 atoms, 32 k-points, bands at 10 k-points): 7.8 min on 16 vCPUs (AMD EPYC).", "Together these used 3.9 vCPU-hours."]}}